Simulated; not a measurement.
{"formula": "MgRh6SiAs3", "space_group": "P-6m2", "property": "Bader charges", "method": {"name": "r²SCAN, with Bader's analysis of the density", "program": "our DFT code", "known_error": "In our tests on over 100 crystals, our DFT code's and VASP's mean charges of an element differed by 0.01 e in the median, and by about 0.3 e at most, in perchlorates, where our DFT code's match a calculation with all the electrons."}, "notes": ["Sites are numbered by element in the order of the structure's list, and are given only where an element's atoms differ by 0.05 e or more.", "A Bader charge is not an oxidation state: in a salt it's usually smaller, and in an alloy it also counts how the atoms share the space.", "Our own script averages the atoms' charges, and gives any maximum of the density on a bond between two like atoms of a non-metal or metalloid to those atoms.", "Electrons between the atoms, as in an electride, count as an atom's unless the density has a maximum there."], "values": {"mean_charges_e": {"Mg": 1.65, "Rh": -0.34, "Si": 0.84, "As": -0.15}, "charges_of_unlike_sites_e": {"Rh1": -0.17, "Rh2": -0.52}, "mean_basin_volumes_Å3": {"Mg": 6.3, "Rh": 16.3, "Si": 9.5, "As": 16.6}}, "structure": {"cell": {"a": 7.218, "c": 3.615}, "sites": [["Mg", "1a", 0, 0, 0], ["Rh", "3j", 0.5334, 0.4666, 0], ["Rh", "3k", 0.199, 0.801, 0.5], ["Si", "1c", "1/3", "2/3", 0], ["As", "3k", 0.8136, 0.1864, 0.5]], "relaxed_in": "r²SCAN", "starting_structure": "a calculated one, made by putting other elements into a structure from the Materials Project or the Crystallography Open Database and relaxing it with the learned potential PET-OMat"}, "ground_state": {"method": "r²SCAN", "program": "our DFT code", "energy_above_hull_meV_per_atom": 0, "magnetic_order": "none"}, "run_times": {"this_property": ["Our DFT code, r²SCAN single point with Bader charges (11 atoms, 686 k-points): 57 s on 4 vCPUs (AMD EPYC)."]}}